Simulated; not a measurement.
{"formula": "(H3O)(H2)Cl·2H2O", "space_group": "Cc", "property": "relaxed structure and formation energy", "method": {"name": "r²SCAN+rVV10", "program": "dft", "known_error": "On molecular and organic crystals with hydrogen in our tests, none with a Hubbard U, it put 14 formation energies 0.1 eV per atom below their measured enthalpies, and made volumes 5% too small, on average. Its competing phases and elements may have used any of our builds. Put on one zero, their energies agreed within 0.13 meV per atom in nine of ten, but about one magnetic run in fifty ended in another state."}, "notes": ["DFT took every step of the relaxation. No distortion of lower symmetry was looked for, except any that an order of spins or orbitals brings, so the crystal may be unstable against one.", "The hull is built from a list of measured and predicted phases of these elements, in the same method. Most of those were relaxed by a learned potential and then loosely by DFT, which in a few left the potential's cell as it was.", "The formation energy leaves out zero-point energy, which matters with so much hydrogen.", "The cohesive energy is relative to free atoms, and not to free molecules.", "A label such as O1 counts that element's sites, in the structure's order.", "The formation energy is relative to O₂ molecules, H₂ molecules and Cl₂ molecules.", "Our list of phases has no other structure of this formula, so none was compared.", "In a crystal of molecules, the gap in r²SCAN+rVV10 was typically 35 to 45% narrower than by G₀W₀ in our tests."], "caution": "Some of these results are doubtful; see the notes after them.", "values": {"formation_energy_eV_per_atom": -0.867, "energy_above_hull_meV_per_atom": 10, "cohesive_energy_eV_per_atom": 3.24, "band_gap_eV": 6.66, "gap_is_direct": false, "least_direct_gap_eV": 6.75, "density_g_per_cm3": 1.21, "volume_Å3_per_atom": 9.75, "magnetic_order": "none", "dimensions_of_bonding": 0, "is_polar": true, "nearest_neighbours_Å": {"H–H": 0.75, "O–H": 0.98, "H–Cl": 1.95}, "neighbours": {"O1": "3 H (1 at 1.00, 1 at 1.03 and 1 at 1.06 Å)", "O2": "2 H at 0.98 and 0.99 Å (106° apart)", "O3": "3 H (2 at 0.98 and 1 at 1.41 Å)", "H1": "1 O at 1.03 Å, facing 1 O at 1.52 Å (O–H···O 178°)", "H2, H5 and H8": "1 O at 0.98 to 0.99 Å, facing 1 Cl at 2.10 to 2.14 Å (O–H···Cl 153 to 174°)", "H3": "1 O at 1.00 Å, facing 1 Cl at 1.95 Å (O–H···Cl 175°)", "H4": "1 O at 0.98 Å, facing 1 O at 1.81 Å (O–H···O 158°)", "H6 and H7": "1 H at 0.75 Å", "H9": "2 O at 1.06 and 1.41 Å (168° apart)", "Cl": "1 H at 1.95 Å"}, "lowest_mixture_of_other_formulas": [{"formula": "(H3O)Cl·2H2O", "space_group": "Cc", "share_of_atoms": 0.846, "formation_energy_eV_per_atom": -1.036, "structure_is_from": "the Materials Project"}, {"formula": "H2", "space_group": "I4/mmm", "share_of_atoms": 0.154, "formation_energy_eV_per_atom": -0.004, "structure_is_from": "the Materials Project"}], "energy_above_that_mixture_meV_per_atom": 10}, "structure": {"cell": {"a": 8.967, "b": 9.112, "c": 6.434, "beta": 105.22}, "sites": [["O", "4a", 0, 0.0455, 0], ["O", "4a", 0.0787, 0.2883, 0.1939], ["O", "4a", 0.2391, 0.4467, 0.9612], ["H", "4a", 0.0308, 0.1429, 0.0807], ["H", "4a", 0.1332, 0.2711, 0.346], ["H", "4a", 0.0807, 0.0301, 0.5618], ["H", "4a", 0.1925, 0.4079, 1.0717], ["H", "4a", 0.2299, 0.3651, 0.8586], ["H", "4a", 0.3804, 0.1213, 0.237], ["H", "4a", 0.4246, 0.1813, 0.2013], ["H", "4a", 0.4778, 0.1705, 0.6952], ["H", "4a", 0.3892, 0.5053, 1.0028], ["Cl", "4a", 0.2333, 0.1853, 0.656]], "relaxed_in": "r²SCAN+rVV10", "before_relaxation": {"source": "a calculated one from the Alexandria database", "space_group": "Cc", "cell": {"a": 11.664, "b": 6.941, "c": 8.702, "beta": 117.03}, "sites": [["O", "4a", 0, 0.0466, 0], ["O", "4a", 0.0002, 0.3242, 0.1843], ["O", "4a", 0.2993, 0.3757, 0.9533], ["H", "4a", 0.01, 0.1626, 0.085], ["H", "4a", 0.0557, 0.3088, 0.3099], ["H", "4a", 0.0761, 0.0422, 0.5431], ["H", "4a", 0.2491, 0.4742, 0.9791], ["H", "4a", 0.2504, 0.3422, 0.829], ["H", "4a", 0.2928, 0.1502, 0.2966], ["H", "4a", 0.3048, 0.1847, 0.2233], ["H", "4a", 0.4102, 0.1714, 0.6657], ["H", "4a", 0.4145, 0.467, 0.9792], ["Cl", "4a", 0.2005, 0.2606, 0.5721]]}}, "notes_on_the_results": {"notes": ["The crystal's relaxation moved far from the starting structure.", "The strongest bonds, judged by their lengths, form separate H₅O₂, H₂O and H₂ groups and single Cl atoms, and the shortest contact between those is O–H at 1.52 Å. Between atoms other than H it is O–O at 2.55 Å.", "Started from a learned potential's guess instead, DFT ends with 26 of the 26 atoms over 0.15 Å from the places that are given, by up to 1.08 Å for H, in a cell that is strained by up to 11%. That is 204 meV higher for all 26 atoms together, though on another k-mesh.", "No moments survive from a start with parallel spins.", "The band gap is indirect, from the zone-boundary point k = (0, 1, 0) to Γ. The least direct gap lies at Γ. Here k is in the reciprocal axes of the conventional cell."]}, "run_times": {"relaxation_and_ground_state": ["The learned potential PET-MAD, first guess at the structure, which DFT may not use (26 atoms): 12 s on 4 vCPUs (AMD EPYC).", "r²SCAN+rVV10 single point, 2 runs (26 atoms, 36 k-points, spin-polarised): 9 to 14 s each on 16 vCPUs (Intel Xeon).", "r²SCAN+rVV10 relaxation, 7 runs (26 atoms): from 5 s (24 k-points, 2 steps) to 38 s (36 k-points, 25 steps) on 16 vCPUs (Intel Xeon), summing to 2.0 min.", "r²SCAN+rVV10 single point with band energies, 2 runs (26 atoms, 45 k-points): 8 s (bands at 20 k-points) and 11 s (bands at 106 k-points) on 16 vCPUs (Intel Xeon).", "Together these used 45 vCPU-minutes."]}}